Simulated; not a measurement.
{"formula": "LaPdCuGe2", "space_group": "P4/nmm", "property": "Bader charges", "method": {"name": "r²SCAN, with Bader's analysis of the density", "program": "our DFT code", "known_error": "In our tests on over 100 crystals, our DFT code's and VASP's mean charges of an element differed by 0.01 e in the median, and by about 0.3 e at most, in perchlorates, where our DFT code's match a calculation with all the electrons."}, "notes": ["Sites are numbered by element in the order of the structure's list, and are given only where an element's atoms differ by 0.05 e or more.", "A Bader charge is not an oxidation state: in a salt it's usually smaller, and in an alloy it also counts how the atoms share the space.", "Our own script averages the atoms' charges, and gives any maximum of the density on a bond between two like atoms of a non-metal or metalloid to those atoms.", "Electrons between the atoms, as in an electride, count as an atom's unless the density has a maximum there."], "structure": {"origin_choice": 2, "cell": {"a": 4.298, "c": 10.229}, "sites": [["La", "2c", 0.25, 0.25, 0.2424], ["Pd", "2c", 0.25, 0.25, 0.6293], ["Cu", "2a", 0.75, 0.25, 0], ["Ge", "2b", 0.75, 0.25, 0.5], ["Ge", "2c", 0.25, 0.25, 0.8753]], "relaxed_in": "r²SCAN", "starting_structure": "a calculated one from the Open Quantum Materials Database"}, "values": {"mean_charges_e": {"La": 1.59, "Pd": -0.85, "Cu": -0.21, "Ge": -0.26}, "charges_of_unlike_sites_e": {"Ge1": 0.02, "Ge2": -0.55}, "mean_basin_volumes_Å3": {"La": 21.6, "Pd": 20.3, "Cu": 15.2, "Ge": 18.7}}, "ground_state": {"method": "r²SCAN", "program": "our DFT code", "energy_above_hull_meV_per_atom": 21, "magnetic_order": "none"}, "run_times": {"this_property": ["Our DFT code, r²SCAN single point with Bader charges (10 atoms, 486 k-points): 57 s on 4 vCPUs (Intel Xeon)."]}}